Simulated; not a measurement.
{"formula": "MoCo2Ge3", "space_group": "Pmc2_1", "property": "magnetic ground state among collinear orders", "method": {"name": "r²SCAN", "program": "dft", "known_error": "On metals of V to Ni other than oxides and halides in our tests, it told rightly whether a magnet has a net moment or is an antiferromagnet in 82 of 96, made strong magnets' net moments 14% too large on average, and gave moments to 13 of 22 that have no magnetic order. Its competing phases and elements may have used any of our builds. Put on one zero, their energies agreed within 0.13 meV per atom in nine of ten, but about one magnetic run in fifty ended in another state."}, "notes": ["The moments are spins alone, and a site's is that within a sphere whose radius is about 0.4 of its atom's shortest bond.", "A label such as Co1 counts that element's sites, in the structure's order.", "r²SCAN puts the magnetic metals Cr, Fe and Co too low in energy beside many of their compounds, so one that has been made can seem unstable, most of all where that element is among its competing phases.", "Plain r²SCAN's moments in the antiferromagnetic metals that we tested were about right where the measured ones are large, but 1 to 2 μB too high where those are about 2 μB or less. Plain r²SCAN also gives moments, small or large, to many metals that have no magnetic order."], "caution": "Some of these results are doubtful; see the notes after them.", "values": {"magnetic_order": "antiferromagnetic", "kind_of_order_is_decided_in_this_method": false, "net_moment_μB_per_formula_unit": 0.0, "site_moments_μB": {"Mo": [0.18, -0.18], "Co1": [1.12, -1.12], "Co2": [1.1, -1.1]}, "list_of_orders": [{"order": "the ground state's order (spins opposed in all of the Co2–Co2 pairs at 2.78 Å, all of the Co1–Co2 pairs at 2.79 Å and none of the Co1–Co1 pairs at 4.83 Å)", "energy_meV_per_magnetic_atom": -6.6}, {"order": "parallel spins", "energy_meV_per_magnetic_atom": 0}, {"order": "spins opposed in all of the Co2–Co2 pairs at 2.78 Å, half of the Co1–Co2 pairs at 2.79 Å and none of the Co1–Co1 pairs at 4.83 Å", "energy_meV_per_magnetic_atom": 1.0}]}, "structure": {"cell": {"a": 3.374, "b": 9.186, "c": 5.494}, "sites": [["Mo", "2a", 0, 0.1043, 0], ["Co", "2a", 0, 0.2226, 0.4877], ["Co", "2b", 0.5, 0.4656, 0.5052], ["Ge", "2a", 0, 0.387, 0.8112], ["Ge", "2b", 0.5, 0.0772, 0.6595], ["Ge", "2b", 0.5, 0.2905, 0.189]], "relaxed_in": "r²SCAN", "starting_structure": "a calculated one from the Alexandria database"}, "ground_state": {"method": "r²SCAN", "program": "dft", "energy_above_hull_meV_per_atom": 89}, "notes_on_the_results": {"notes": ["By their coarse meshes of k-points, the list's energies can be several meV off.", "The magnetic order is undecided, since the lowest states are too close to rank with confidence. One of them has a net moment of 1.0 μB per formula unit, and the values are for another. Spins are opposed in all of the Co1–Co2 pairs at 2.80 Å and in all of the Co2–Co2 pairs at 2.82 Å.", "This is the lowest state found from 21 collinear starts. The list's distances and energies, per Co, are from rougher runs with fewer k-points, on the structure relaxed from parallel spins. With the two compared states relaxed and with the full k-points, this state lies 34 meV per Co below parallel spins. The list leaves out further states, from +4.0 up.", "This order ends lower than in the list, after a relaxation that strains the crystal by up to 2.6% and shifts atoms by up to 0.07 Å."]}}